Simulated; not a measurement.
{"formula": "CePtIn", "space_group": "P-62m", "property": "relaxed structure and formation energy", "method": {"name": "r²SCAN", "program": "our DFT code", "known_error": "On alloys and other crystals with few anions or none in our tests, it missed measured formation enthalpies by 0.05 eV per atom and volumes by 1.5% on average."}, "notes": ["A learned potential took the relaxation's first steps, and DFT finished it. No distortion of lower symmetry was looked for, except any that an order of spins or orbitals brings, so the crystal may be unstable against one.", "The values with spin–orbit coupling rest on a further run, with no atom moved and the spins started along c. All the others leave it out. In our tests on six compounds, our DFT code and VASP differed by 0.01 eV per atom on average in the coupling's effect on the formation energy.", "The hull is built from a list of measured and predicted phases of these elements, in the same method. Most of those were relaxed by a learned potential and then loosely by DFT, which in a few left the potential's cell as it was.", "In our tests the cohesive energies of 22 transition metals missed by 0.4 eV per atom on average, and a compound carries its elements' errors in proportion.", "The states at the Fermi level are averaged over about 0.1 eV.", "A label such as Pt1 counts that element's sites, in the structure's order.", "The formation energy is relative to fcc Ce, fcc Pt and tetragonal In.", "r²SCAN leaves the 4f electron of trivalent Ce at the Fermi level, which can make an insulator a metal. A partly filled 4f shell has several states in r²SCAN, and a calculation can end in one that is up to 0.1 eV per atom above the lowest.", "r²SCAN can give a metal moments that are too large, or that the real one lacks, and can choose the wrong order.", "The moment on Ce is the spin alone, without the orbital moment, which opposes the spin and is usually larger."], "caution": "Some of these results are doubtful; see the notes after them.", "structure": {"cell": {"a": 7.715, "c": 4.045}, "sites": [["Ce", "3f", 0.4131, 0, 0], ["Pt", "1a", 0, 0, 0], ["Pt", "2d", "1/3", "2/3", 0.5], ["In", "3g", 0.7497, 0, 0.5]], "relaxed_in": "r²SCAN", "before_relaxation": {"source": "a calculated one from the Materials Project", "space_group": "P-62m", "cell": {"a": 7.751, "c": 4.015}, "sites": [["Ce", "3f", 0.4135, 0, 0], ["Pt", "1a", 0, 0, 0], ["Pt", "2d", "1/3", "2/3", 0.5], ["In", "3g", 0.7486, 0, 0.5]]}}, "values": {"formation_energy_eV_per_atom": -1.064, "energy_above_hull_meV_per_atom": 0, "cohesive_energy_eV_per_atom": 5.08, "band_gap_eV": 0.0, "states_at_fermi_level_per_eV_per_atom": 1.35, "unenhanced_sommerfeld_coefficient_mJ_per_K2_per_mol_of_atoms": 3.19, "density_g_per_cm3": 10.75, "volume_Å3_per_atom": 23.17, "magnetic_order": "ferromagnetic", "kind_of_order_is_decided_in_this_method": false, "net_moment_μB_per_formula_unit": 0.99, "formation_energy_with_spin_orbit_eV_per_atom": -1.049, "band_gap_with_spin_orbit_eV": 0.0, "states_at_fermi_level_with_spin_orbit_per_eV_per_atom": 1.47, "dimensions_of_bonding": 3, "is_polar": false, "nearest_neighbours_Å": {"Pt–In": 2.8, "Ce–Pt": 3.08}, "neighbours": {"Ce": "5 Pt (4 at 3.08 and 1 at 3.19 Å) and 6 In (2 at 3.29 and 4 at 3.44 Å)", "Pt1": "6 In at 2.80 Å and 3 Ce at 3.19 Å", "Pt2": "3 In at 2.94 Å and 6 Ce at 3.08 Å", "In": "4 Pt (2 at 2.80 and 2 at 2.94 Å), 6 Ce (2 at 3.29 and 4 at 3.44 Å) and 2 In at 3.35 Å"}, "lowest_mixture_of_other_formulas": [{"formula": "Ce2Pt2In", "space_group": "P4/mbm", "share_of_atoms": 0.556, "formation_energy_eV_per_atom": -1.119, "structure_is_from": "the Materials Project"}, {"formula": "CePtIn2", "space_group": "Cmcm", "share_of_atoms": 0.444, "formation_energy_eV_per_atom": -0.848, "structure_is_by_analogy": true}], "energy_above_that_mixture_meV_per_atom": -65}, "measured": ["Measurements find no magnetic order, down to 0.05 K (quoted by Ragel et al., Journal of Physics: Condensed Matter, 2009).", "Measured: Sommerfeld coefficient 233 mJ/(K²·mol of atoms).", "Measured: band gap 0 eV (a metal, no gap)."], "notes_on_the_results": {"notes": ["Learned potentials relaxed some other structures of this formula and put them higher, and DFT didn't calculate them, so one may still be lower. The nearest is in space group Pnma, and is estimated to lie about 25 meV per atom higher.", "The relaxed crystal is itself among the listed phases, one from the Materials Project, and the Materials Project or the COD lists a sample in its space group.", "The magnetic order is undecided, since the lowest states are too close to rank with confidence."]}, "run_times": {"relaxation_and_ground_state": ["Our DFT code, r²SCAN single point, 6 runs (9 atoms): from 52 s (250 k-points, light settings) to 8.2 min (250 k-points, spin-polarised, light settings) on 4 vCPUs (AMD EPYC), summing to 26 min.", "Our DFT code, r²SCAN single point, 6 runs (18 atoms, spin-polarised): from 1.8 min (5×5×5 k-mesh, light settings) to 20 min (180 k-points, light settings) on 16 vCPUs (AMD EPYC), summing to 41 min.", "Our DFT code, r²SCAN relaxation, 3 runs (spin-polarised): from 2.8 min (9 atoms, 588 k-points, 4 steps) to 5.7 min (18 atoms, 294 k-points, 5 steps) on 16 vCPUs (AMD EPYC), summing to 11 min.", "Our DFT code, r²SCAN single point with band energies (9 atoms, 588 k-points, bands at 120 k-points, spin-polarised): 1.7 min on 16 vCPUs (AMD EPYC).", "Our DFT code, r²SCAN single point with density of states (9 atoms, 112 k-points, 896-point k-mesh for the density of states, spin-polarised): 42 s on 16 vCPUs (AMD EPYC).", "Our DFT code, r²SCAN+SOC single point with density of states (9 atoms, 112 k-points, 896-point k-mesh for the density of states): 4.0 min on 16 vCPUs (AMD EPYC).", "Together these used 17 vCPU-hours."]}}